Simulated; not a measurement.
{"formula": "GeVSe3", "space_group": "P-1", "property": "electric field gradients and quadrupole couplings", "method": {"name": "r²SCAN+rVV10", "program": "dft", "known_error": "In our tests on 74 crystals, none a known magnet or with a U, 83 quadrupole couplings lay typically 10% from the measured ones, but small ones can be far off, and in four salts with nearly degenerate d orbitals Fe's Mössbauer splittings were mostly 1.6 to 3 times too large."}, "notes": ["The gradients are for atoms at rest. Vzz is the tensor's principal value of largest size. A coupling is the size of eQVzz/h, for the isotope's tabulated quadrupole moment Q (Stone, IAEA, INDC(NDS)-0833, 2021). A site's number counts its element's sites in the structure's order.", "The gradients are those of the magnetic state, whose order, uneven filling of the orbitals or slight distortion can give a site a gradient or an asymmetry that the structure's symmetry forbids. Where it makes a site's atoms differ, the largest is given. An NQR line leaves out the hyperfine field of that order, which would split it.", "The remaining notes are on the crystal's structure and ground state.", "The crystal's structure is within 0.1 Å of space group R-3.", "Without a U, the gap in r²SCAN+rVV10 of a compound with moments on an open d shell can be several times too narrow.", "r²SCAN+rVV10 can choose the wrong magnetic order, or give one to a crystal that really has none."], "structure": {"cell": {"a": 6.375, "b": 6.377, "c": 7.408, "alpha": 64.6, "beta": 64.39, "gamma": 60.05}, "sites": [["Ge", "2i", 0.061, 0.0609, 0.3174], ["V", "2i", 0.3339, 0.3341, 0.4981], ["Se", "2i", 0.0829, 0.4494, 0.2478], ["Se", "2i", 0.2799, 0.9172, 0.7521], ["Se", "2i", 0.4491, 0.721, 0.2472]], "relaxed_in": "r²SCAN+rVV10", "starting_structure": "a calculated one from the Alexandria database"}, "values": {"sites": {"Ge": {"Vzz_1e21_V_per_m2": -7.67, "asymmetry": 0.09, "isotope": "73Ge", "quadrupole_coupling_size_MHz": 36.3, "highest_NQR_line_MHz": 6.05}, "V": {"Vzz_1e21_V_per_m2": 5.58, "asymmetry": 0.26, "Vzz_axis": "at 49° to its shortest bond (to Se)", "isotope": "51V", "quadrupole_coupling_size_MHz": 7.01, "highest_NQR_line_MHz": 1.49}, "Se1": {"Vzz_1e21_V_per_m2": 27.1, "asymmetry": 0.09}, "Se2": {"Vzz_1e21_V_per_m2": 27.1, "asymmetry": 0.09}, "Se3": {"Vzz_1e21_V_per_m2": 27.2, "asymmetry": 0.07}}}, "ground_state": {"method": "r²SCAN+rVV10", "program": "dft", "energy_above_hull_meV_per_atom": 23, "magnetic_order": "antiferromagnetic"}, "notes_on_the_results": {"notes": ["By Löwdin's projections, V's d orbitals hold 3.62 electrons, and dxy + dx²−y² − (dxz + dyz)/2 − dz² is +0.48, with z along the axis of Vzz. These counts move charge from anions to cations, so they compare only between sites with like neighbours, and to about 0.03 electron. A positive imbalance makes Vzz more positive, but uneven p orbitals, which aren't counted, often outweigh it."]}, "run_times": {"this_property": ["r²SCAN+rVV10 single point with electric field gradients (20 atoms, 90 k-points, spin-polarised): 40 s on 16 vCPUs (AMD EPYC).", "r²SCAN+rVV10 single point (20 atoms, 90 k-points, spin-polarised): 2.1 min on 16 vCPUs (Intel Xeon).", "Together these used 44 vCPU-minutes."]}}